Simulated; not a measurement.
{"formula": "Pd3Au3Al2", "space_group": "P-62m", "property": "Mössbauer parameters", "of": {"nucleus": "197Au"}, "method": {"name": "r²SCAN", "program": "dft", "known_error": "Those of linear gold(I) were 11 to 38% too small, and those of square-planar gold(III) up to 1.9 mm/s off, most of all where the measured one is near zero."}, "notes": ["Spin–orbit coupling is left out, which can move the gradients at and beside Au. In our tests it moved some heavy elements' by next to nothing, and Bi's in Bi₂Se₃ by over half."], "structure": {"cell": {"a": 6.964, "c": 2.989}, "sites": [["Pd", "3f", 0.4001, 0, 0], ["Au", "3g", 0.7596, 0, 0.5], ["Al", "2d", "1/3", "2/3", 0.5]], "relaxed_in": "r²SCAN", "starting_structure": "a calculated one from the Alexandria database"}, "values": {"sites": {"Au": {"isomer_shift_mm_per_s": null, "quadrupole_splitting_mm_per_s": -0.92, "Vzz_1e21_V_per_m2": -8.52, "asymmetry": 0.36, "Vzz_axis": "at right angles to c"}}}, "ground_state": {"method": "r²SCAN", "program": "dft", "energy_above_hull_meV_per_atom": 51, "magnetic_order": "none"}, "notes_on_the_results": {"notes": ["The parameters are for atoms at rest. Velocities are for the γ ray of 77.3 keV. The splitting has the sign of eQVzz, for the ground level's tabulated quadrupole moment Q of +547 mb (Stone, IAEA, INDC(NDS)-0833, 2021).", "At Au the isomer shift comes out as +0.51 mm/s.", "By Löwdin's projections in the DFT code, Au's d orbitals hold 9.71 electrons, and dxy + dx²−y² − (dxz + dyz)/2 − dz² is +0.04, with z along the axis of Vzz. These counts move charge from anions to cations, so they compare only between sites with like neighbours, and to about 0.03 electron. A positive imbalance makes Vzz more positive, but uneven p orbitals, which aren't counted, often outweigh it.", "The isomer shift is against a source in Pt, from the density at the nucleus by a straight line that is fitted to the measured shifts of 12 sites. It misses those by nearly a fifth of their range, so the shift isn't given as a value."]}, "run_times": {"this_property": ["r²SCAN single point with electric field gradients (8 atoms, 3,888 k-points): 52 s on 4 vCPUs (Intel Xeon).", "r²SCAN single point with electric field gradients on a coarser k-mesh as a check (8 atoms, 1,701 k-points): 23 s on 4 vCPUs (Intel Xeon).", "r²SCAN single point (8 atoms, 784 k-points): 30 s on 4 vCPUs (AMD EPYC).", "Together these used 7.0 vCPU-minutes."]}}